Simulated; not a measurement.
{"series": "A metal's adatom takes a ligand from the terrace and desorbs (the metal and its face: W on W(110); the element that it takes: I; the atoms of that element that it already has: 3; its other ligands, which are O atoms: 0)", "what_changes": "the atoms of that element on the cell's terrace", "about": "These values are gathered from the members' own records, and the series may have further members that aren't given here. A pair of members is compared in the methods that have both. The methods disagree on it if two put it in opposite orders, each by more than any stated margin, and it's otherwise too close to tell if one is within that margin. Signs are counted likewise. A percentage is null where the mean size is within the margin. Agreement between methods doesn't show that they're right.", "quantities": [{"quantity": "the reaction energy of the ligand's uptake, to the lowest adsorbed product found, in eV", "methods_and_checks": ["Plane-wave PAW DFT on slabs in the DFT code, with no zero-point terms. A learned potential proposed the structures, r²SCAN+rVV10 converged them, and any other method is a single point on those. This sort of step hasn't been checked against measurements. In a related check of 14 measured bonds of H, O, Cl and I atoms to metals, r²SCAN+rVV10 overbound by a mean 12% (28% in the four with a halogen), where RPBE erred by 5%. RPBE has no dispersion term, so can put a state that dispersion binds, as it does a large adsorbed molecule, far too high. The methods' agreement is therefore also counted without it."], "members": [{"member": "1", "note": "Its own record lists a doubt. One of its adsorbed product's ligands still sits in a hollow of the terrace.", "r²SCAN+rVV10": 0.35, "rev-vdW-DF2": 0.29, "RPBE": 0.6}, {"member": "4", "note": "Its own record lists a doubt. One of its adsorbed product's ligands still sits in a hollow of the terrace.", "r²SCAN+rVV10": 0.11, "rev-vdW-DF2": 0.05, "RPBE": 0.24}], "agreement": {"margin": 0.03, "all methods but RPBE": {"on_each_member's_sign": {"agree": 2, "disagree": 0}, "on_each_pair's_order": {"agree": 1, "disagree": 0}}, "all methods": {"on_each_member's_sign": {"agree": 2, "disagree": 0}, "on_each_pair's_order": {"agree": 1, "disagree": 0}}, "rev-vdW-DF2 against r²SCAN+rVV10": {"on_each_member's_sign": {"agree": 2, "disagree": 0}, "on_each_pair's_order": {"agree": 1, "disagree": 0}, "mean_difference": -0.06, "mean_absolute_difference_as_percent_of_the_mean_size": 26.1, "mean_absolute_difference_in_changes_between_members_as_percent_of_their_mean_size": 0.0}, "RPBE against r²SCAN+rVV10": {"on_each_member's_sign": {"agree": 2, "disagree": 0}, "on_each_pair's_order": {"agree": 1, "disagree": 0}, "mean_difference": 0.19, "mean_absolute_difference_as_percent_of_the_mean_size": 82.6, "mean_absolute_difference_in_changes_between_members_as_percent_of_their_mean_size": 50.0}}}, {"quantity": "the desorption energy of the lowest adsorbed product found, in eV", "methods_and_checks": ["Plane-wave PAW DFT on slabs in the DFT code, with no zero-point terms. A learned potential proposed the structures, r²SCAN+rVV10 converged them, and any other method is a single point on those. This sort of step hasn't been checked against measurements. In a related check of 14 measured bonds of H, O, Cl and I atoms to metals, r²SCAN+rVV10 overbound by a mean 12% (28% in the four with a halogen), where RPBE erred by 5%. RPBE has no dispersion term, so can put a state that dispersion binds, as it does a large adsorbed molecule, far too high. The methods' agreement is therefore also counted without it."], "members": [{"member": "1", "note": "Its own record lists a doubt. One of its adsorbed product's ligands still sits in a hollow of the terrace.", "r²SCAN+rVV10": 7.66, "rev-vdW-DF2": 7.18, "RPBE": 4.7}, {"member": "4", "note": "Its own record lists a doubt. One of its adsorbed product's ligands still sits in a hollow of the terrace.", "r²SCAN+rVV10": 6.91, "rev-vdW-DF2": 6.61, "RPBE": 3.78}], "agreement": {"margin": 0.03, "all methods but RPBE": {"on_each_member's_sign": {"agree": 2, "disagree": 0}, "on_each_pair's_order": {"agree": 1, "disagree": 0}}, "all methods": {"on_each_member's_sign": {"agree": 2, "disagree": 0}, "on_each_pair's_order": {"agree": 1, "disagree": 0}}, "rev-vdW-DF2 against r²SCAN+rVV10": {"on_each_member's_sign": {"agree": 2, "disagree": 0}, "on_each_pair's_order": {"agree": 1, "disagree": 0}, "mean_difference": -0.39, "mean_absolute_difference_as_percent_of_the_mean_size": 5.4, "mean_absolute_difference_in_changes_between_members_as_percent_of_their_mean_size": 24.0}, "RPBE against r²SCAN+rVV10": {"on_each_member's_sign": {"agree": 2, "disagree": 0}, "on_each_pair's_order": {"agree": 1, "disagree": 0}, "mean_difference": -3.04, "mean_absolute_difference_as_percent_of_the_mean_size": 41.8, "mean_absolute_difference_in_changes_between_members_as_percent_of_their_mean_size": 22.7}}}, {"quantity": "the reaction energy, to the product in the gas, in eV", "methods_and_checks": ["Plane-wave PAW DFT on slabs in the DFT code, with no zero-point terms. A learned potential proposed the structures, r²SCAN+rVV10 converged them, and any other method is a single point on those. This sort of step hasn't been checked against measurements. In a related check of 14 measured bonds of H, O, Cl and I atoms to metals, r²SCAN+rVV10 overbound by a mean 12% (28% in the four with a halogen), where RPBE erred by 5%. RPBE has no dispersion term, so can put a state that dispersion binds, as it does a large adsorbed molecule, far too high. The methods' agreement is therefore also counted without it."], "members": [{"member": "1", "note": "Its own record lists a doubt. One of its adsorbed product's ligands still sits in a hollow of the terrace.", "r²SCAN+rVV10": 8.01, "rev-vdW-DF2": 7.47, "RPBE": 5.3}, {"member": "4", "note": "Its own record lists a doubt. One of its adsorbed product's ligands still sits in a hollow of the terrace.", "r²SCAN+rVV10": 7.02, "rev-vdW-DF2": 6.66, "RPBE": 4.02}], "agreement": {"margin": 0.03, "all methods but RPBE": {"on_each_member's_sign": {"agree": 2, "disagree": 0}, "on_each_pair's_order": {"agree": 1, "disagree": 0}}, "all methods": {"on_each_member's_sign": {"agree": 2, "disagree": 0}, "on_each_pair's_order": {"agree": 1, "disagree": 0}}, "rev-vdW-DF2 against r²SCAN+rVV10": {"on_each_member's_sign": {"agree": 2, "disagree": 0}, "on_each_pair's_order": {"agree": 1, "disagree": 0}, "mean_difference": -0.45, "mean_absolute_difference_as_percent_of_the_mean_size": 6.0, "mean_absolute_difference_in_changes_between_members_as_percent_of_their_mean_size": 18.2}, "RPBE against r²SCAN+rVV10": {"on_each_member's_sign": {"agree": 2, "disagree": 0}, "on_each_pair's_order": {"agree": 1, "disagree": 0}, "mean_difference": -2.85, "mean_absolute_difference_as_percent_of_the_mean_size": 38.0, "mean_absolute_difference_in_changes_between_members_as_percent_of_their_mean_size": 29.3}}}]}